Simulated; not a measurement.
{"step": "Hf(N(CH3)2)4* + H* → Hf(N(CH3)2)3* + HN(CH3)2*", "face": "HfSi(210)", "about": "Part of a network of reactions for the thermal atomic layer deposition of HfSi on itself. The slab was cut from the crystal at rev-vdW-DF2's lattice (a = 6.878, b = 3.778, c = 5.234 Å), and is 6.0 Å thick, with its lowest 42% of atoms held and Si outermost. In rev-vdW-DF2 it had the lowest surface energy of 39 endings of 9 low-index faces that aren't polar, each in its smallest cell, at chemical potentials midway between those of the film's equilibria with its two neighbouring solids. In rev-vdW-DF2's tests of this slab with Cl, CO and an adatom, a finer k-mesh than the energies' moved an energy of adsorption by up to 0.004 eV (0.2%), a wider cell (where the site was the same) by 0.009 eV (0.5%), and more held layers by 0.07 eV (4.1%), where the percentages are of those energies' mean size.", "method": "Plane-wave PAW DFT in our DFT code. rev-vdW-DF2 made the structures and vibrations, from starts that learned potentials proposed, and r²SCAN+rVV10, optB88-vdW and RPBE are single points on those structures. optB88-vdW is close kin to rev-vdW-DF2, so their agreement shows little, and RPBE has no dispersion, so it binds large fragments too weakly. A star marks what is adsorbed. Each fragment is alone in its cell on a clean face, where a film that grows is crowded and rough. Energies are electronic, with no zero-point energy unless they say so. The slab is Hf48Si48, with its lowest 40 atoms held, in a cell of 2.14 nm² by 25 Å, with a dipole correction. Its k-mesh is 2×2 shifted for structures and 2×2 shifted for energies, which are extrapolated from a Gaussian smearing of 0.2 eV. Each energy had a search for lower electronic states. rev-vdW-DF2's also tested for a magnet, and the other methods have spin only where it found one. Wavenumbers are with the slab held still, so by the reduced mass the stretch of a bond to one of its atoms is too low, by up to about half where that atom is much the lighter. Reactants and products are each at their lowest found, and apart, from runs that aren't among those timed here. For a metal complex that any cycle doses, a whole silane, H2, O2, O3 and N2O, that is only among the forms in which it lands from the gas. Atoms count as bonded within 1.22 times the sum of their covalent radii plus 0.1 Å, and hollows of different stacking aren't told apart.", "search": "The learned potential PET-MAD began 18 scans and 40 guesses with the bonds half made, and refined the lowest, which it also tried at 24 other places. Another learned potential climbed from 32 copies of the lowest tops. DFT tried 3 of the lowest paths, and a lower one may exist. Moves between sites and conformers are taken to be faster than the step. One calculator jumped between all these structures, which is the likely cause of any warning on its trajectory's energy.", "known_errors": ["Against 15 barriers of small molecules on Ru, Rh, Ir and NiAl, derived from measurements (three are those of functionals that match molecular beams, one of them RPBE), the mean absolute error was 0.41 eV (46% of the mean size) in rev-vdW-DF2, 0.50 (55%) in r²SCAN+rVV10, 0.35 (39%) in optB88-vdW and 0.16 (18%) in RPBE. On average rev-vdW-DF2 put the 7 from the gas 0.56 eV (77%) too low, the 5 splittings on the surface 0.29 eV (31%) too low and the 3 recombinations 0.28 eV (22%) too high. In rev-vdW-DF2, 29 differences between them of over 0.2 eV (0.87 on average) were 58% off, and 86% had the right sign. So rev-vdW-DF2 missed our pass mark (0.2 eV and 25%, with differences under 50% off and 85% right in sign). RPBE met it. Trends between faces are barely tested. No measured case had a halogen, a precursor or a large ligand, or was on Mo or a silicide.", "In all 26 whole reactions that were checked against tabulated enthalpies (of metal halides, carbonyls and RuO₄), all four methods put the way from the gaseous precursor to the film too far uphill, by a mean 1.6 to 1.9 eV a molecule (47% to 57% of the mean size). Their spread doesn't show this error, and how it's shared among the steps is unknown.", "A random 162 steps were searched again on PET-MAD alone, about three times as hard and from another seed. In rev-vdW-DF2 its top was over 0.1 eV lower (about 14% of a typical barrier) in 24, and that much higher in 11. Only 10 of the lower ones were converged saddles that lead to the products, and those were at most 0.5 eV lower.", "As a test of the program alone, VASP made r²SCAN+rVV10 single points on the same structures for 1099 steps of smaller fragments without spin. Its barriers differed from our DFT code's by a mean 0.004 eV (0.6% of their mean size), and by at most 0.03."], "outcome": "The top is a saddle that was converged on DFT's forces, with a negative curvature along its mode. DFT relaxations from its two sides gave the structures before and after it. Those could stop at 0.05 eV/Å, so either may be a shelf and no true minimum. It's the highest point of a path of several stages, not all of which DFT followed.", "top_above_the_reactants_eV": {"rev-vdW-DF2": 1.03, "r²SCAN+rVV10": 1.09, "optB88-vdW": 1.07, "RPBE": 0.96, "range": "0.13 eV, 13% of their mean size (0.06 eV without RPBE)"}, "reaction_energy_eV": {"rev-vdW-DF2": -0.87, "r²SCAN+rVV10": -0.91, "optB88-vdW": -0.85, "RPBE": -1.49, "range": "0.64 eV, 62% of their mean size (0.06 eV without RPBE)", "signs": "agree"}, "rates": {"about": "By transition-state theory, at kT/h over the highest in free energy of the top and the two sides, with no tunnelling, diffusion or count of equivalent paths. Where two fragments meet, a constant is per site, and is to be multiplied by both coverages. The adsorbate's atoms vibrate harmonically on a rigid slab, with imaginary modes and those under 50 cm⁻¹ raised to that, which understates the entropy of what is loosely bound.", "°C": [200, 300, 400], "forward": {"rev-vdW-DF2_zero_point_change_to_the_top_eV": -0.01, "rev-vdW-DF2_prefactor_over_the_top_at_300_°C_per_s": "1.1e+13", "log10_rate_constant_per_s": {"rev-vdW-DF2": [2.1, 4.0, 5.4], "r²SCAN+rVV10": [1.5, 3.6, 5.0], "optB88-vdW": [1.7, 3.7, 5.1], "RPBE": [2.8, 4.6, 5.9], "range": [1.3, 1.0, 0.9], "range_without_RPBE": [0.6, 0.4, 0.4]}}, "backward": {"rev-vdW-DF2_zero_point_change_to_the_top_eV": -0.15, "rev-vdW-DF2_prefactor_over_the_top_at_300_°C_per_s": "1.3e+11", "log10_rate_constant_per_s": {"rev-vdW-DF2": [-7.5, -4.3, -2.0], "r²SCAN+rVV10": [-8.5, -5.1, -2.7], "optB88-vdW": [-7.7, -4.4, -2.1], "RPBE": [-13.4, -9.1, -6.1], "range": [5.9, 4.8, 4.1], "range_without_RPBE": [1.0, 0.8, 0.7]}}}, "in_rev-vdW-DF2": {"apart": {"Hf(N(CH3)2)4*": "Hf to 3 Hf and 2 Si; N to 1 Hf (×3); C to 1 Hf; H to 1 Hf", "H*": "H to 2 Hf", "Hf(N(CH3)2)3*": "Hf to 3 Hf and 2 Si; N to 1 Hf (×2)", "HN(CH3)2*": "N to 1 Hf"}, "along_the_path": {"before": {"eV_against_the_top_on_the_structures_mesh": -1.05, "parting_Hf1–N33_Å": 2.23, "forming_N33–H38_Å": 2.43, "bonded": "Hf to 3 Hf and 2 Si; N to 1 Hf (×3); H to 1 Hf; H to 2 Hf"}, "top": {"eV_against_the_top_on_the_structures_mesh": 0.0, "parting_Hf1–N33_Å": 2.37, "forming_N33–H38_Å": 1.42, "bonded": "Hf to 3 Hf and 2 Si; N to 1 Hf (×3); H to 1 Hf"}, "after": {"eV_against_the_top_on_the_structures_mesh": -0.58, "parting_Hf1–N33_Å": 2.48, "forming_N33–H38_Å": 1.04, "bonded": "Hf to 3 Hf and 2 Si; N to 1 Hf (×2)"}}, "at_the_top": {"bonds_to_the_slab_Å": {"Hf1–Si(s)": [2.82, 2.87], "Hf1–Hf(s)": [3.48, 3.51, 3.61], "N15–Hf(s)": [2.32], "N24–Hf(s)": [2.3], "N33–Hf(s)": [2.74], "H38–Hf(s)": [2.01]}, "own_bonds_Å": {"Hf1–N6": 2.09, "C2–N6": 1.45, "N6–C7": 1.46, "Hf1–N15": 2.24, "C11–N15": 1.49, "N15–C16": 1.48, "Hf1–N24": 2.35, "C20–N24": 1.49, "N24–C25": 1.49, "Hf1–N33": 2.37, "C29–N33": 1.49, "N33–C34": 1.48}, "bader_charge_e": -0.29, "bader_charges_e": {"Hf1": 2.11, "C2": 0.35, "N6": -1.15, "C7": 0.33, "C11": 0.27, "N15": -1.21, "C16": 0.27, "C20": 0.27, "N24": -1.19, "C25": 0.29, "C29": 0.28, "N33": -1.05, "C34": 0.28}, "work_function_eV": {"clean": 4.4, "with_it": 3.56}, "d_band_centre_of_the_bonded_atoms_when_clean_eV": 1.4, "largest_move_of_a_slab_atom_Å": 0.26, "wavenumbers_cm-1": "1238i 47 55 71 85 87 97 99 122 124 136 147 169 180 195 200 210 215 217 234 241 247 252 265 270 276 290 295 314 334 345 357 396 411 425 432 465 480 496 506 815 862 866 869 925 977 990 1003 1045 1058 1062 1062 1064 1069 1071 1073 1106 1111 1114 1119 1120 1162 1176 1177 1226 1345 1370 1373 1379 1388 1394 1399 1403 1406 1412 1416 1420 1423 1426 1433 1434 1439 1441 1446 1449 1453 1458 1460 1469 1541 2794 2833 2839 2864 2872 2878 2880 2888 2899 2901 2924 2925 2931 2942 2947 2959 2968 2984 2984 2992 3004 3043 3053 3062", "structure_Å": "Hf1 0.00 0.00 1.94; C2 -0.07 0.64 5.17; H3 0.07 1.69 4.91; H4 0.74 0.36 5.88; H5 -1.02 0.57 5.75; N6 -0.07 -0.23 4.02; C7 -0.22 -1.60 4.48; H8 -0.19 -2.33 3.65; H9 0.59 -1.89 5.18; H10 -1.18 -1.75 5.02; C11 -1.30 2.95 2.78; H12 -1.37 2.60 3.83; H13 -2.29 2.84 2.32; H14 -1.05 4.03 2.80; N15 -0.27 2.22 1.99; C16 1.06 2.66 2.48; H17 1.26 2.34 3.52; H18 1.86 2.26 1.84; H19 1.15 3.76 2.44; C20 2.33 -2.17 2.60; H21 1.58 -2.85 2.16; H22 3.33 -2.59 2.39; H23 2.20 -2.15 3.69; N24 2.21 -0.79 2.04; C25 3.09 0.02 2.91; H26 4.10 -0.43 2.97; H27 2.68 0.08 3.93; H28 3.23 1.04 2.51; C29 -3.04 0.00 2.93; H30 -3.06 1.05 2.64; H31 -2.59 -0.11 3.93; H32 -4.08 -0.37 2.95; N33 -2.24 -0.78 1.94; C34 -2.50 -2.20 2.23; H35 -2.47 -2.39 3.31; H36 -3.50 -2.51 1.86; H37 -1.71 -2.84 1.78; H38 -3.19 -0.49 0.93; Si(s) 0.45 0.43 -0.86; Hf(s) -2.13 -0.43 -0.78; Hf(s) -0.85 2.63 -0.21; Hf(s) 2.76 -0.93 -0.19; Si(s) 0.18 -1.95 -0.08"}}, "notes": ["Whatever has over nine atoms other than H is in a wider cell than the rest. Each energy is taken against its own cell's clean slab."], "run_times": ["a search for a fragment's poses with the learned potential PET-MAD (133 atoms): 2,326 s on 16 vCPUs (AMD EPYC).", "a search for a step's saddles with the learned potential PET-MAD (134 atoms): 3,638 s on 16 vCPUs (AMD EPYC).", "rev-vdW-DF2 search for a saddle and its ends in our DFT code, with the learned potential PET-MAD choosing the steps (134 atoms): 3,775 s on 16 vCPUs (Intel Xeon).", "rev-vdW-DF2 relaxation of a slab in our DFT code (96 atoms): 89 s on 16 vCPUs (AMD EPYC).", "rev-vdW-DF2 single point on a slab in our DFT code, with a search for lower electronic states, 3 runs (96 to 134 atoms): 130 to 369 s each on 16 vCPUs (AMD EPYC, Intel Xeon).", "r²SCAN+rVV10 single point on a slab in our DFT code, with a search for lower electronic states, 2 runs (96 to 134 atoms): 238 to 327 s each on 16 vCPUs (AMD EPYC, Intel Xeon).", "optB88-vdW single point on a slab in our DFT code, with a search for lower electronic states, 2 runs (96 to 134 atoms): 106 to 138 s each on 16 vCPUs (AMD EPYC, Intel Xeon).", "RPBE single point on a slab in our DFT code, with a search for lower electronic states, 2 runs (96 to 134 atoms): 66 to 79 s each on 16 vCPUs (AMD EPYC).", "searches for saddles and their ends with a learned potential, and not DFT (134 atoms): 36 s on one shared H100.", "rev-vdW-DF2 force constants of an adsorbate by finite differences in our DFT code, 7 runs (134 atoms): 1,903 to 3,102 s each on 16 vCPUs (AMD EPYC, Intel Xeon)."]}